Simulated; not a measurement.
{"title": "La dissolved in Mo₃Si", "series": ["Guests in Mo₃Si, on the Mo site", "Guests in Mo₃Si, on the Si site", "La in silicides, on a metal's site", "La in silicides, on a non-metal's site"], "method": "Plane-wave PAW DFT in our DFT code, in a neutral periodic cell of the ideal crystal, of fixed size, at 0 K, with no zero-point energy or spin–orbit coupling. The learned potential PET-MAD-S 1.6 proposed starting structures, and gives none of the values. r²SCAN relaxed them with quicker settings: a 2×2×2 k-mesh, a smearing of 0.2 eV, coarser grids, larger cores for a host's late metals, and plane waves that fade out around 390 eV. r²SCAN's energies are single points at those structures, on a 5×5×5 mesh (interpolated from a coarser one) with that cutoff at 450 eV and a search for lower electronic and magnetic states, and are extrapolated from a smearing of 0.1 eV to none. PBEsol, RPBE and optB86b-vdW gave single points on the coarse mesh, with spin only where r²SCAN has moments and with those structures stretched to each one's own lattice, and take r²SCAN's correction for the mesh.", "definitions": "A solution energy is that of putting one guest atom in the crystal, and is positive where that costs energy. The guest comes from double hexagonal close-packed La. A removed host atom goes to a reservoir at either of two limits. Each is where the host meets that pure element (body-centred cubic Mo; diamond-cubic Si) or, if that comes first, where the other element's vacancies cost nothing. Each method has its own limits, which are named as in r²SCAN. These are outer bounds, which ignore antisites, the host's other compounds and any that the guest would form. A relaxation volume is by how much the defect would swell a free crystal, from the cell's pressure. The strain energy is roughly what that swelling would take off the solution energy, and hasn't been taken off. A route's highest saddle includes the making of any vacancy, and so is its activation energy in equilibrium, along its easiest direction. Routes and sites that aren't listed aren't compared, and may be lower.", "known_errors": "These solution energies haven't been checked against measurements. In compounds, activation energies were on average 51% off the measured ones, and 9 of 10 were too high. That misses our mark for the values. In tests, a final mesh 1.6 times as dense moved 9 solution energies by 0.03 eV on average (0.9% of their size, and 0.06 eV at most). Cells of twice the size moved 15 solution energies by 0.05 eV on average (1.4% of their size, and 0.19 eV at most). VASP in our DFT code's place moved 9 solution energies by 0.01 eV on average (0.3% of their size, and 0.03 eV at most).", "host": {"name": "Mo₃Si", "structure": "Cr₃Si type (A15)", "space_group": "Pm-3n (223)", "r²SCAN lattice constants, Å": [4.884, 4.884, 4.884], "r²SCAN bulk modulus, GPa": 264, "supercell": "128 sites, at least 13.81 Å from their images", "formation energy, eV per atom": {"r²SCAN": -0.33, "PBEsol": -0.37, "RPBE": -0.31, "optB86b-vdW": -0.31}, "r²SCAN mean Bader charges, e": {"Mo": 0.21, "Si": -0.62}, "r²SCAN chemical potentials, in eV from the pure elements'": {"Mo-rich": {"Mo": 0.0, "Si": -1.32}, "Si-rich": {"Mo": -0.44, "Si": 0.0}}}, "sites": {"on the Mo site": {"solution energy, eV": {"against pure Mo": {"r²SCAN": 3.96, "PBEsol": 3.6, "RPBE": 3.65, "optB86b-vdW": 3.51}, "Mo-rich": {"r²SCAN": 3.96, "PBEsol": 3.6, "RPBE": 3.65, "optB86b-vdW": 3.51}, "Si-rich": {"r²SCAN": 3.52, "PBEsol": 3.11, "RPBE": 3.24, "optB86b-vdW": 3.1}}, "agreement": "r²SCAN, PBEsol, RPBE and optB86b-vdW put its value against pure Mo from 3.51 to 3.96 eV, a spread of 11% of r²SCAN's value.", "in r²SCAN": {"guest's nearest atoms' distances, Å": {"Mo": [2.49, 2.49, 3.07, 3.07, 3.07, 3.07, 3.07, 3.07, 3.07, 3.07], "Si": [2.86, 2.86, 2.86, 2.86]}, "guest's Bader charge, e": 0.64, "guest's Bader volume, Å³": 16.8, "guest's moment, μB": 0.0, "relaxation volume, Å³": 13.3, "those distances in the perfect crystal, Å": {"Mo": [2.44, 2.44, 2.99, 2.99, 2.99, 2.99, 2.99, 2.99, 2.99, 2.99], "Si": [2.73, 2.73, 2.73, 2.73]}, "guest's distance from the site, Å": 0.0, "largest move of a host atom, Å": 0.14, "strain energy of the fixed cell, eV": 0.08, "atoms around the guest (x y z from it, Å)": "Mo 2.49 0.00 0.00; Mo -2.49 0.00 0.00; Si 1.27 -2.56 0.00; Si 1.27 2.56 0.00; Si -1.27 0.00 2.57; Si -1.27 0.00 -2.57; Mo -1.25 -2.52 1.23; Mo -1.25 -2.52 -1.23; Mo -1.25 2.52 1.23; Mo -1.25 2.52 -1.23; Mo 1.26 -1.23 2.52; Mo 1.26 1.23 2.52; Mo 1.26 -1.23 -2.52; Mo 1.26 1.23 -2.52"}}, "on the Si site": {"solution energy, eV": {"against pure Si": {"r²SCAN": 6.66, "PBEsol": 6.33, "RPBE": 6.22, "optB86b-vdW": 6.05}, "Mo-rich": {"r²SCAN": 5.33, "PBEsol": 4.85, "RPBE": 5.0, "optB86b-vdW": 4.82}, "Si-rich": {"r²SCAN": 6.66, "PBEsol": 6.33, "RPBE": 6.22, "optB86b-vdW": 6.05}}, "agreement": "r²SCAN, PBEsol, RPBE and optB86b-vdW put its value against pure Si from 6.05 to 6.66 eV, a spread of 9% of r²SCAN's value.", "in r²SCAN": {"guest's nearest atoms' distances, Å": {"Mo": [2.85, 2.85, 2.85, 2.85, 2.86, 2.86, 2.86, 2.86, 2.86, 2.86, 2.86, 2.86]}, "guest's Bader charge, e": 0.38, "guest's Bader volume, Å³": 17.7, "guest's moment, μB": 0.0, "relaxation volume, Å³": 15.1, "those distances in the perfect crystal, Å": {"Mo": [2.73, 2.73, 2.73, 2.73, 2.73, 2.73, 2.73, 2.73, 2.73, 2.73, 2.73, 2.73]}, "guest's distance from the site, Å": 0.0, "largest move of a host atom, Å": 0.13, "strain energy of the fixed cell, eV": 0.1, "atoms around the guest (x y z from it, Å)": "Mo 1.24 0.00 -2.57; Mo -1.24 0.00 -2.57; Mo 1.24 0.00 2.57; Mo 2.57 1.25 0.00; Mo -1.24 0.00 2.57; Mo -2.57 -1.25 0.00; Mo 2.57 -1.25 0.00; Mo -2.57 1.25 0.00; Mo 0.00 -2.57 -1.25; Mo 0.00 -2.57 1.25; Mo 0.00 2.57 -1.25; Mo 0.00 2.57 1.25"}}}, "compared": {"Mo-rich": {"lowest of these sites": {"r²SCAN": "Mo site", "PBEsol": "Mo site", "RPBE": "Mo site", "optB86b-vdW": "Mo site"}, "each route's highest saddle over the guest on its lowest site, or in a pair with a vacancy where that lies lower, eV": {"by Mo vacancies": {"r²SCAN": 4.98, "PBEsol": 4.85, "RPBE": 4.62, "optB86b-vdW": 4.71}}, "such a pair's depth under the lowest site, with its vacancy paid for and with no clusters, eV": {"on Mo sites": {"r²SCAN": 0.93, "PBEsol": 0.63, "RPBE": 0.93, "optB86b-vdW": 0.8}}}, "Si-rich": {"lowest of these sites": {"r²SCAN": "Mo site", "PBEsol": "Mo site", "RPBE": "Mo site", "optB86b-vdW": "Mo site"}, "each route's highest saddle over the guest on its lowest site, or in a pair with a vacancy where that lies lower, eV": {"by Mo vacancies": {"r²SCAN": 4.98, "PBEsol": 4.85, "RPBE": 4.62, "optB86b-vdW": 4.71}}, "such a pair's depth under the lowest site, with its vacancy paid for and with no clusters, eV": {"on Mo sites": {"r²SCAN": 1.37, "PBEsol": 1.12, "RPBE": 1.33, "optB86b-vdW": 1.21}}}}, "run_times": ["r²SCAN relaxation of the perfect supercell, in our DFT code (128 atoms): 153 s on 16 vCPUs (Intel Xeon).", "r²SCAN single points at the full cutoff, on the fine mesh with a search for lower electronic states, and on the coarse mesh, in our DFT code, 3 runs (128 atoms): 41 to 45 s each on one H100.", "single points in PBEsol, RPBE, optB86b-vdW, in our DFT code, 3 runs (128 atoms): 12 to 19 s each on one H100.", "relaxations of a reference crystal or molecule in each functional, in our DFT code, 8 runs (1 to 8 atoms): 5 to 47 s each on 8 vCPUs (AMD EPYC).", "a search for single sites' forms with the learned potential PET-MAD-S 1.6, which only proposes structures, 2 runs (128 atoms): 70 to 131 s each on 4 vCPUs (AMD EPYC).", "r²SCAN relaxations of one site, in our DFT code, 2 runs (128 atoms): 169 to 208 s each on 8 vCPUs (AMD EPYC 9755)."]}